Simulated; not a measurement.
{"formula": "DyPdSb", "space_group": "P6_3mc", "property": "Seebeck coefficient against doping and temperature", "of": {"carriers": "electrons"}, "method": {"name": "Boltzmann equation at a constant relaxation time, on r²SCAN's bands with spin–orbit coupling", "program": "VASP 6.6.1 and BoltzTraP2 26.3.1", "known_error": "In our tests on six undoped semimetals at 300 K, it had the wrong sign in four, and missed the measured coefficients by 9 to 177 μV/K. In later tests with our DFT code on ScAs and WSi₂, whose bands overlap by over 1 eV, it had the right signs, and missed their small coefficients by up to 7 μV/K. Our only test on a doped crystal whose bands overlap by over 0.1 eV in r²SCAN was Cu₃SbSe₄, which is really a semiconductor, and there it missed measured coefficients by up to 340 μV/K."}, "notes": ["The bands are VASP's, with its own PAW files, since our DFT code can't give spin–orbit coupling with the PAW files that we made to hold 4f in the core. So their gap without the coupling can differ from the ground state's.", "BoltzTraP2 interpolated the bands from 657 k-points that symmetry leaves distinct, and misses further points near the edges by about 2 meV.", "Each mass is that of one parabolic band with as many electrons and the same conductivity or Seebeck coefficient. Those are of the electrons alone, and count the undoped crystal's own among them.", "The values without an axis are for grains of all orientations side by side.", "While one sign of carrier conducts, the coefficient depends on how the relaxation time changes with energy, and not on its length. The second set of values has scattering in proportion to the density of states, which in doped crystals missed measurements by more, nearly always falling short, and sometimes had the wrong sign. Among undoped semimetals it had the measured sign in CoSi, NbP, NbAs, TaAs and ScAs, but on r²SCAN's bands not in Fe₂VAl.", "Doping only moves the Fermi level in the static crystal's bands, which is crude at 10²¹ per cm³. Phonon drag and polarons are left out, and whether the crystal can be so doped or so heated isn't calculated.", "The remaining notes are on the crystal's structure and ground state.", "A real form can lie above another if it is made at high pressure or temperature. DFT can also misrank two forms, as r²SCAN puts rutile above anatase, and hcp Co above bcc.", "Dy is calculated as trivalent, with its 4f electrons held in the core, so their moment and levels are left out. Its PAW file is pslibrary's, regenerated with an added f projector that was set by agreement with VASP.", "The ground state's values with spin–orbit coupling are our DFT code's without it, plus the changes that VASP finds in r²SCAN, since our DFT code can't add it with our PAW files that hold 4f electrons in the core."], "caution": "Some of these results are doubtful; see the notes after them.", "structure": {"cell": {"a": 4.565, "c": 7.428}, "sites": [["Dy", "2a", 0, 0, 0], ["Pd", "2b", "1/3", "2/3", 0.162], ["Sb", "2b", "1/3", "2/3", 0.7724]], "relaxed_in": "r²SCAN", "starting_structure": "a calculated one from the Materials Project"}, "values": {"net_doping_per_cm3": [1e+18, 1e+19, 1e+20, 1e+21], "seebeck_coefficient_microvolt_per_K": {"300 K": [-15, -16, -26, -42], "600 K": [-10, -11, -26, -70], "900 K": [-4, -6, -20, -80]}, "seebeck_coefficient_with_scattering_by_density_of_states_microvolt_per_K": {"300 K": [113, 115, 122, 10], "600 K": [79, 81, 98, 88], "900 K": [58, 59, 72, 109]}, "seebeck_coefficient_by_axis_microvolt_per_K": {"a": {"300 K": [-2, -3, -11, -32], "600 K": [8, 7, -5, -51], "900 K": [15, 14, 5, -52]}, "c": {"300 K": [-66, -68, -77, -58], "600 K": [-81, -84, -102, -103], "900 K": [-83, -85, -106, -129]}}, "conductivity_over_relaxation_time_1e18_per_ohm_m_s": {"300 K": [22, 22, 24, 42], "600 K": [26, 26, 26, 43], "900 K": [30, 30, 30, 44]}, "conductivity_over_relaxation_time_by_axis_1e18_per_ohm_m_s": {"a": {"300 K": [27, 27, 28, 40], "600 K": [31, 31, 31, 41], "900 K": [36, 36, 35, 42]}, "c": {"300 K": [13, 13, 16, 48], "600 K": [15, 15, 18, 47], "900 K": [18, 19, 20, 47]}}, "undoped_seebeck_coefficient_microvolt_per_K": {"300 K": -14, "600 K": -9, "900 K": -4}, "undoped_seebeck_coefficient_with_scattering_by_density_of_states_microvolt_per_K": {"300 K": 113, "600 K": 78, "900 K": 58}, "undoped_seebeck_coefficient_by_axis_microvolt_per_K": {"a": {"300 K": -2, "600 K": 8, "900 K": 16}, "c": {"300 K": -66, "600 K": -81, "900 K": -83}}, "undoped_conductivity_over_relaxation_time_1e18_per_ohm_m_s": {"300 K": 22, "600 K": 26, "900 K": 30}, "undoped_conductivity_over_relaxation_time_by_axis_1e18_per_ohm_m_s": {"a": {"300 K": 27, "600 K": 31, "900 K": 36}, "c": {"300 K": 13, "600 K": 15, "900 K": 18}}, "undoped_carriers_of_each_sign_per_cm3": {"300 K": 1.1e+20, "600 K": 1.4e+20, "900 K": 1.9e+20}, "fermi_level_above_the_conduction_band_bottom_eV": {"300 K": [0.02, 0.02, 0.04, 0.16], "600 K": [-0.02, -0.01, 0.01, 0.14], "900 K": [-0.06, -0.06, -0.03, 0.12]}, "conductivity_mass_in_electron_masses": {"300 K": [0.76, 0.76, 0.78, 0.93], "600 K": [0.85, 0.86, 0.87, 0.96], "900 K": [0.93, 0.93, 0.94, 1.0]}, "seebeck_mass_in_electron_masses": {"300 K": [2.0, 2.0, 2.1, 2.3], "600 K": [2.2, 2.2, 2.2, 2.3], "900 K": [2.2, 2.2, 2.2, 2.2]}, "highest_power_factor_over_relaxation_time_1e10_W_per_m_K2_s": {"300 K": 7.5, "600 K": 21, "900 K": 28}, "doping_at_that_power_factor_per_cm3": {"300 K": 1e+21, "600 K": 1e+21, "900 K": 1e+21}, "seebeck_coefficient_at_that_power_factor_microvolt_per_K": {"300 K": -42, "600 K": -70, "900 K": -80}, "overlap_of_these_bands_eV": 0.64}, "ground_state": {"method": "r²SCAN", "program": "our DFT code", "energy_above_hull_meV_per_atom": 62, "magnetic_order_without_4f_moments": "none"}, "notes_on_the_results": {"notes": ["The undoped crystal's own electrons and holes change the coefficient by 10 μV/K or more up to 10²¹ per cm³ at 300 K, up to 10²¹ at 600 K and up to 10²¹ at 900 K, and the second set's often at heavier doping and lower temperature too. Those values hang on the overlap, and on giving electrons and holes the same relaxation time. In our DFT code and without spin–orbit coupling, HSE06 gives these bands no gap.", "The bands have an overlap of 0.64 eV, against an overlap of 0.46 eV without spin–orbit coupling. A narrow gap or an overlap can change much with the method, and these results with it. The 4f electrons of Dy are held in the core. That leaves out their moments, which would scatter the carriers, and their levels, which may lie in the gap and trap them.", "Within 0.3 eV of their bottom, the conduction bands have minima at a point near k = (0.1, 0.1, 0) (one valley, in one spin–orbit branch), at a point near k = (0.1, 0.1, 0) (one valley, in one spin–orbit branch, 0.04 eV higher) and at a point near k = (0, 0, 0.25) (2 valleys, 0.28 eV higher). Here k is in the reciprocal axes of the conventional cell. Valleys with a barrier of under 15 meV between them count as one. Where the coupling parts the spins, a valley that is named for a point may lie beside it.", "If the real crystal has a gap, even HSE06 may leave it too narrow or closed, since the structure was relaxed without one, which can move the bonds that set it.", "The undoped values hang on the overlap, and the coefficient above all on the assumption that electrons and holes have the same relaxation time. At 300, 600 and 900 K the two sets disagree even in its sign, so the bands alone don't settle it.", "The highest power factor is sought among the dopings of 10¹⁷ to 10²¹ per cm³ that give the coefficient the carriers' own sign, and leave the Fermi level within 0.5 eV of the overlap. At 300, 600 and 900 K it is still rising at one of those limits. At 300, 600 and 900 K its coefficient is under 100 μV/K in size, so the carriers' own conduction of heat would leave a poor thermoelectric.", "The remaining notes are on the crystal's structure and ground state.", "The crystal lies 62 meV per atom above another structure of this formula, one from the Materials Project in space group F-43m."]}, "run_times": {"this_property": ["VASP, r²SCAN single point, 2 runs (6 atoms): 49 s (48 k-points, light settings) and 3.0 min (486 k-points) on 4 vCPUs (AMD EPYC).", "VASP, r²SCAN single point with band energies (6 atoms, 486 k-points, bands at 339 k-points): 7.3 min on 16 vCPUs (AMD EPYC).", "VASP, r²SCAN+SOC single point with band energies, 4 runs (6 atoms, 486 k-points): from 19 min (bands at 30 k-points) to 51 min (bands at 246 k-points) on 16 vCPUs (AMD EPYC), summing to 2.6 h.", "BoltzTraP2, band interpolation and Boltzmann transport (6 atoms, 22 bands, 657 irreducible k-points): 38 s on 4 vCPUs (AMD EPYC).", "BoltzTraP2, band interpolation and search for valleys (6 atoms, 22 bands, 657 irreducible k-points): 26 s on 4 vCPUs (AMD EPYC).", "Together these used 45 vCPU-hours."]}}